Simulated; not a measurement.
{"formula": "DyAuSn", "space_group": "P6_3mc", "property": "band gap", "method": {"name": "HSE06, without phonons or spin–orbit coupling", "program": "our DFT code", "known_error": "In our tests HSE06 closed several narrow gaps, of up to 0.3 eV, and an optical one of 0.75 eV. A zero can also be false where the real crystal has a lower symmetry."}, "notes": ["The remaining notes are on the crystal's structure and ground state.", "A real form can lie above another if it is made at high pressure or temperature. DFT can also misrank two forms, as r²SCAN puts rutile above anatase, and hcp Co above bcc.", "Dy is calculated as trivalent, with its 4f electrons held in the core, so their moment and levels are left out. Its PAW file is pslibrary's, regenerated with an added f projector that was set by agreement with VASP.", "The ground state's values with spin–orbit coupling are our DFT code's without it, plus the changes that VASP finds in r²SCAN, since our DFT code can't add it with our PAW files that hold 4f electrons in the core."], "structure": {"cell": {"a": 4.66, "c": 7.454}, "sites": [["Dy", "2a", 0, 0, 0], ["Au", "2b", "1/3", "2/3", 0.1682], ["Sn", "2b", "1/3", "2/3", 0.7737]], "relaxed_in": "r²SCAN", "starting_structure": "a calculated one from the Materials Project"}, "values": {"band_gap_eV": 0.0}, "ground_state": {"method": "r²SCAN", "program": "our DFT code", "energy_above_hull_meV_per_atom": 58, "band_gap_eV": 0.0, "band_gap_with_spin_orbit_eV": 0.0, "magnetic_order_without_4f_moments": "none"}, "notes_on_the_results": {"notes": ["The remaining notes are on the crystal's structure and ground state.", "The crystal lies 58 meV per atom above another structure of this formula, one built by analogy with a form of HoAuSn, in space group F-43m."]}, "run_times": {"this_property": ["Our DFT code, HSE06 single point with band energies (6 atoms, 144 k-points, bands at 1 k-point): 43 s on 16 vCPUs (AMD EPYC)."]}}